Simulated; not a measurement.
{"formula": "YRh2Cu3", "space_group": "P6/mmm", "property": "electric field gradients and quadrupole couplings", "method": {"name": "r²SCAN", "program": "dft", "known_error": "In our tests on 74 crystals, none a known magnet or with a U, 83 quadrupole couplings lay typically 10% from the measured ones, but small ones can be far off, and in four salts with nearly degenerate d orbitals Fe's Mössbauer splittings were mostly 1.6 to 3 times too large."}, "notes": ["The gradients are for atoms at rest. Vzz is the tensor's principal value of largest size. A coupling is the size of eQVzz/h, for the isotope's tabulated quadrupole moment Q (Stone, IAEA, INDC(NDS)-0833, 2021).", "The gradients are those of the magnetic state, whose order, uneven filling of the orbitals or slight distortion can give a site a gradient or an asymmetry that the structure's symmetry forbids. Where it makes a site's atoms differ, the largest is given. An NQR line leaves out the hyperfine field of that order, which would split it."], "caution": "Some of these results are doubtful; see the notes after them.", "values": {"sites": {"Y": {"Vzz_1e21_V_per_m2": 10.5, "asymmetry": 0.0}, "Rh": {"Vzz_1e21_V_per_m2": -6.47, "asymmetry": 0.0}, "Cu": {"Vzz_1e21_V_per_m2": 4.47, "asymmetry": 0.24, "Vzz_axis": "at right angles to c", "isotope": "63Cu", "quadrupole_coupling_size_MHz": 23.8, "highest_NQR_line_MHz": 12.0}}}, "structure": {"cell": {"a": 4.988, "c": 4.274}, "sites": [["Y", "1a", 0, 0, 0], ["Rh", "2c", "1/3", "2/3", 0], ["Cu", "3g", 0.5, 0, 0.5]], "relaxed_in": "r²SCAN", "starting_structure": "a calculated one from the Alexandria database"}, "ground_state": {"method": "r²SCAN", "program": "dft", "energy_above_hull_meV_per_atom": 95, "magnetic_order": "ferromagnetic", "kind_of_order_is_decided_in_this_method": false}, "notes_on_the_results": {"notes": ["By Löwdin's projections, Cu's d orbitals hold 9.73 electrons, and dxy + dx²−y² − (dxz + dyz)/2 − dz² is −0.04, with z along the axis of Vzz. These counts move charge from anions to cations, so they compare only between sites with like neighbours, and to about 0.03 electron. A positive imbalance makes Vzz more positive, but uneven p orbitals, which aren't counted, often outweigh it.", "At Y and Rh, a coarser mesh of k-points may change the gradient by up to a quarter, or by 0.04 × 10²¹ V/m² where it is small.", "The remaining notes are on the crystal's structure and ground state.", "The magnetic order is undecided, since the lowest states are too close to rank with confidence. DFT often gives a metal weak moments that the real one lacks, so this one's may not be real.", "The ground state leaves out spin–orbit coupling, which is strong on Rh, and can change or remove the moments, and with them the order and any gap."]}, "run_times": {"this_property": ["r²SCAN single point with electric field gradients, 2 runs (6 atoms, spin-polarised): 32 s (2,535 k-points) and 45 s (5,491 k-points) on 16 vCPUs (Intel Xeon).", "r²SCAN single point (6 atoms, 1,200 k-points, spin-polarised): 82 s on 4 vCPUs (Intel Xeon).", "Together these used 26 vCPU-minutes."]}}